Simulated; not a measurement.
{"material": "NaTaO₃/YScO₃ on SrTiO₃(001)", "family": "junctions of perovskite oxides", "design": {"substrate": "SrTiO3", "face": "001", "first": "NaTaO3", "second": "YScO3"}, "junction": "NaTaO₃/YScO₃ on SrTiO₃(001)", "structure": "perovskite", "substrate": "SrTiO₃", "face": "(001)", "method": {"program": "dft", "version": "0.2.0 for most permittivities and relaxations of superlattices", "settings": "PAW at 520 eV. Each layer is relaxed in r²SCAN as a strained bulk crystal. Its band edges are those of a dielectric-dependent hybrid, which is PBE0 with its share of exact exchange set once to the inverse of the layer's electronic permittivity in r²SCAN. r²SCAN adds the shifts from a finer k-mesh and from spin–orbit coupling. The potentials at the atoms of an r²SCAN superlattice line up the two layers, whose middles are held while the interfaces relax, and the barriers are the mean of its two interfaces'."}, "check_against_measurements": {"summary": "The barrier for holes was compared with five measured junctions (Schafranek et al., 2011; Treske et al., 2015; Baniecki et al., 2017; Kim et al., 2019; Hoffmann et al., 2026), which are too few for a verdict. Two of the five are photoemission values that their authors think 0.3 and 0.4 eV too small, and two more junctions were left out since laboratories disagree. Its mean error was 0.58 eV in a value, more than the measured values' mean size of 0.34 eV, and 0.43 eV in a change between two junctions, which beats predicting no change (0.73 eV) only through one of the five. Two barriers calculated as 1.1 eV were measured as 0.16 and 0.30 eV, and one calculated as −0.54 eV as 0.15 eV. HSE06, which hadn't been chosen beforehand, did better on the same five, with 0.37 eV in a value and 0.16 eV in a change. The barrier for electrons did worse than predicting no change, with a mean error of 1.2 eV on six junctions, whose values were derived from valence offsets and gaps, or from tunnelling fits that their authors call underestimates (Kim et al., 2017 and 2019; Cho et al., 2021). Alloys and the gaps are unchecked.", "properties": {"barrier for holes": {"bar": "missed, with too few cases, an error in a change of 0.43 eV, against a bar of 0.35 and 0.73 for predicting no change, and an error in a value of 0.58 eV, against a bar of 0.17", "least_change_taken_as_resolved": "0.75 eV"}}, "failed": {"barrier for electrons": "an error in a change of 0.83 eV, against a bar of 0.13 and 0.27 for predicting no change"}}, "warnings": "An alloy is one small ordered cell, the interfaces are undoped, and the atoms don't vibrate. Whether a layer could be grown, or would relax its strain, separate or take another structure, is untested. Each bulk layer keeps a centre of inversion, so a ferroelectric is calculated unpolarised. The superlattice's free planes can polarise. In five junctions with a titanate, barring their moves in the plane changed the r²SCAN line-up by up to 0.05 eV. Relaxed in the DFT code's r²SCAN, eleven alloys' lattice constants lay from 0.1% below to 0.8% above the interpolated ones, so an alloy's strains can be out by that much. Two B cations in equal amounts are in rock-salt order, whose gap may be far from a random alloy's. The layers share an AO plane at one interface and a BO₂ plane at the other, and the barriers are the mean of the two. Those planes leave no charge even where the cations' valences differ, so any electron gas is left out.", "definitions": "The barrier for electrons is the second layer's conduction edge less the first's, and that for holes is the first's valence edge less the second's. Of the four methods, the last is the result, and the only one that the check against measurements speaks of. The substrate only sets the lattice in the plane. Strain is positive under tension, against a lattice that in an alloy is interpolated linearly between calculated ones.", "barriers_from_the_first_layer_into_the_second_eV": {"r²SCAN": {"electrons": 2.261, "holes": -0.412}, "HSE06": {"electrons": 2.533, "holes": -0.388}, "dielectric-dependent hybrid": {"electrons": 2.568, "holes": -0.277}, "that hybrid with spin–orbit coupling": {"electrons": 2.673, "holes": -0.29}}, "calculated_alignment": "staggered (type II)", "layers": [{"material": "NaTaO₃", "is_an_ordered_model_of_an_alloy": false, "strains_along_the_cell_vectors_in_the_plane_percent": [0.62, 0.62], "principal_strains_in_the_plane_percent": [0.62, 0.62], "strain_along_the_growth_percent": -0.06, "mean_bonds_A": {"Ta–O": 1.984}, "mean_B_O_B_angles_degrees": {"in the plane": 158.7, "across the plane": 157.6}, "electronic_permittivity_r2scan": 4.75, "share_of_exact_exchange": 0.211, "orbitals_of_the_edges_r2scan": {"valence": {"O 2p": 0.993}, "conduction": {"O 2p": 0.014, "Ta 5d": 0.986}}, "gap_eV": {"r²SCAN": 3.165, "HSE06": 4.148, "dielectric-dependent hybrid": 4.553, "that hybrid with spin–orbit coupling": 4.452}, "structure_before_relaxing_A": {"symbols": ["O", "O", "O", "O", "O", "O", "O", "O", "O", "O", "O", "O", "Ta", "Ta", "Ta", "Ta", "Na", "Na", "Na", "Na"], "cell": [[5.524, 0.0, 0.0], [0.0, 5.524, 0.0], [0.0, 0.0, 7.736289]], "positions": [[1.2429, 1.5191, -0.193383], [4.0049, 1.2429, 0.193383], [1.5191, 4.2811, -0.193383], [4.2811, 4.0049, 0.193383], [0.276234, 0.0, 1.934072], [2.485766, 2.762, 1.934072], [1.2429, 1.5191, 4.061527], [4.0049, 1.2429, 3.674761], [1.5191, 4.2811, 4.061527], [4.2811, 4.0049, 3.674761], [-0.276234, 0.0, 5.802216], [3.038234, 2.762, 5.802216], [0.0, 0.0, 0.0], [2.762, 2.762, 0.0], [0.0, 0.0, 3.868144], [2.762, 2.762, 3.868144], [2.762, 0.0, 1.934072], [0.0, 2.762, 1.934072], [2.762, 0.0, 5.802216], [0.0, 2.762, 5.802216]]}, "structure_after_relaxing_A": {"symbols": ["O", "O", "O", "O", "O", "O", "O", "O", "O", "O", "O", "O", "Ta", "Ta", "Ta", "Ta", "Na", "Na", "Na", "Na"], "cell": [[5.524, 0.0, 0.0], [0.0, 5.524, 0.0], [0.0, 0.0, 7.760217]], "positions": [[1.204579, 1.555827, 7.489258], [3.966579, 1.206173, 0.270959], [1.557421, 4.317827, 7.489258], [4.319421, 3.968173, 0.270959], [0.378922, 0.065236, 1.940054], [2.383078, 2.827236, 1.940054], [1.204579, 1.555827, 4.151068], [3.966579, 1.206173, 3.609149], [1.557421, 4.317827, 4.151068], [4.319421, 3.968173, 3.609149], [5.145078, -0.065236, 5.820163], [3.140922, 2.696764, 5.820163], [0.0, 0.0, 0.0], [2.762, 2.762, 0.0], [0.0, 0.0, 3.880108], [2.762, 2.762, 3.880108], [2.784828, -0.115817, 1.940054], [-0.022828, 2.646183, 1.940054], [2.739172, 0.115817, 5.820163], [0.022828, 2.877817, 5.820163]]}}, {"material": "YScO₃", "is_an_ordered_model_of_an_alloy": false, "strains_along_the_cell_vectors_in_the_plane_percent": [-0.9, -0.9], "principal_strains_in_the_plane_percent": [-0.9, -0.9], "strain_along_the_growth_percent": 1.2, "mean_bonds_A": {"Sc–O": 2.094}, "mean_B_O_B_angles_degrees": {"in the plane": 141.0, "across the plane": 137.8}, "electronic_permittivity_r2scan": 4.34, "share_of_exact_exchange": 0.23, "orbitals_of_the_edges_r2scan": {"valence": {"O 2p": 0.965, "Y 4p": 0.006, "Y 4d": 0.026}, "conduction": {"O 2p": 0.058, "Sc 3d": 0.841, "Y 4d": 0.101}}, "gap_eV": {"r²SCAN": 5.015, "HSE06": 6.294, "dielectric-dependent hybrid": 6.843, "that hybrid with spin–orbit coupling": 6.835}, "structure_before_relaxing_A": {"symbols": ["O", "O", "O", "O", "O", "O", "O", "O", "O", "O", "O", "O", "Sc", "Sc", "Sc", "Sc", "Y", "Y", "Y", "Y"], "cell": [[5.524, 0.0, 0.0], [0.0, 5.524, 0.0], [0.0, 0.0, 7.925734]], "positions": [[1.2429, 1.5191, -0.198139], [4.0049, 1.2429, 0.198139], [1.5191, 4.2811, -0.198139], [4.2811, 4.0049, 0.198139], [0.276206, 0.0, 1.981434], [2.485794, 2.762, 1.981434], [1.2429, 1.5191, 4.161006], [4.0049, 1.2429, 3.764728], [1.5191, 4.2811, 4.161006], [4.2811, 4.0049, 3.764728], [-0.276206, 0.0, 5.944301], [3.038206, 2.762, 5.944301], [0.0, 0.0, 0.0], [2.762, 2.762, 0.0], [0.0, 0.0, 3.962867], [2.762, 2.762, 3.962867], [2.762, 0.0, 1.981434], [0.0, 2.762, 1.981434], [2.762, 0.0, 5.944301], [0.0, 2.762, 5.944301]]}, "structure_after_relaxing_A": {"symbols": ["O", "O", "O", "O", "O", "O", "O", "O", "O", "O", "O", "O", "Sc", "Sc", "Sc", "Sc", "Y", "Y", "Y", "Y"], "cell": [[5.524, 0.0, 0.0], [0.0, 5.524, 0.0], [0.0, 0.0, 7.977825]], "positions": [[1.083969, 1.679674, 7.428888], [3.845969, 1.082326, 0.548937], [1.678031, 4.441674, 7.428888], [4.440031, 3.844326, 0.548937], [0.709903, 0.29932, 1.994456], [2.052097, 3.06132, 1.994456], [1.083969, 1.679674, 4.537849], [3.845969, 1.082326, 3.439976], [1.678031, 4.441674, 4.537849], [4.440031, 3.844326, 3.439976], [4.814097, -0.29932, 5.983369], [3.471903, 2.46268, 5.983369], [-0.0, 0.0, 0.0], [2.762, 2.762, 0.0], [0.0, -0.0, 3.988913], [2.762, 2.762, 3.988913], [2.865009, -0.308366, 1.994456], [-0.103009, 2.453634, 1.994456], [2.658991, 0.308366, 5.983369], [0.103009, 3.070366, 5.983369]]}}], "superlattice": {"thicknesses_A": {"NaTaO₃": 21.3, "YScO₃": 25.9}, "atoms_held": [1, 3, 6, 8, 11, 14, 17, 20, 23, 26, 29, 31, 34, 36, 39, 42, 45, 48, 51, 53, 56, 59, 63, 66, 70, 73, 76, 79, 82, 85, 89, 92, 95, 98, 102, 105, 108, 111, 115, 118], "structure_before_relaxing_A": {"symbols": ["O", "O", "O", "O", "O", "O", "O", "O", "O", "O", "O", "O", "O", "O", "O", "O", "O", "O", "O", "O", "O", "O", "O", "O", "O", "O", "O", "O", "O", "O", "O", "O", "O", "Ta", "Ta", "Ta", "Ta", "Ta", "Ta", "Ta", "Ta", "Ta", "Ta", "Ta", "Na", "Na", "Na", "Na", "Na", "Na", "Na", "Na", "Na", "Na", "Na", "O", "O", "O", "O", "O", "O", "O", "O", "O", "O", "O", "O", "O", "O", "O", "O", "O", "O", "O", "O", "O", "O", "O", "O", "O", "O", "O", "O", "O", "O", "O", "O", "O", "O", "O", "O", "O", "O", "O", "Sc", "Sc", "Sc", "Sc", "Sc", "Sc", "Sc", "Sc", "Sc", "Sc", "Sc", "Sc", "Sc", "Y", "Y", "Y", "Y", "Y", "Y", "Y", "Y", "Y", "Y", "Y", "Y", "Y"], "cell": [[5.524, 0.0, 0.0], [0.0, 5.524, 0.0], [0.0, 0.0, 47.268528]], "positions": [[1.204579, 1.555827, 46.997569], [1.204579, 1.555827, 7.489258], [1.204579, 1.555827, 15.249475], [3.966579, 1.206173, 8.031176], [3.966579, 1.206173, 15.791393], [1.557421, 4.317827, 46.997569], [1.557421, 4.317827, 7.489258], [1.557421, 4.317827, 15.249475], [4.319421, 3.968173, 8.031176], [4.319421, 3.968173, 15.791393], [0.378922, 0.065236, 1.940054], [0.378922, 0.065236, 9.700271], [0.378922, 0.065236, 17.460488], [2.383078, 2.827236, 1.940054], [2.383078, 2.827236, 9.700271], [2.383078, 2.827236, 17.460488], [1.204579, 1.555827, 4.151068], [1.204579, 1.555827, 11.911285], [1.204579, 1.555827, 19.671502], [3.966579, 1.206173, 3.609149], [3.966579, 1.206173, 11.369366], [3.966579, 1.206173, 19.129583], [1.557421, 4.317827, 4.151068], [1.557421, 4.317827, 11.911285], [1.557421, 4.317827, 19.671502], [4.319421, 3.968173, 3.609149], [4.319421, 3.968173, 11.369366], [4.319421, 3.968173, 19.129583], [5.145078, 5.458764, 5.820163], [5.145078, 5.458764, 13.58038], [3.140922, 2.696764, 5.820163], [3.140922, 2.696764, 13.58038], [3.140922, 2.696764, 21.340597], [0.0, 0.0, 0.0], [0.0, 0.0, 7.760217], [0.0, 0.0, 15.520434], [2.762, 2.762, 7.760217], [2.762, 2.762, 15.520434], [0.0, 0.0, 3.880108], [0.0, 0.0, 11.640325], [0.0, 0.0, 19.400542], [2.762, 2.762, 3.880108], [2.762, 2.762, 11.640325], [2.762, 2.762, 19.400542], [2.784828, 5.408183, 1.940054], [2.784828, 5.408183, 9.700271], [2.784828, 5.408183, 17.460488], [5.501172, 2.646183, 1.940054], [5.501172, 2.646183, 9.700271], [5.501172, 2.646183, 17.460488], [2.739172, 0.115817, 5.820163], [2.739172, 0.115817, 13.58038], [0.022828, 2.877817, 5.820163], [0.022828, 2.877817, 13.58038], [0.022828, 2.877817, 21.340597], [1.083969, 1.679674, 22.786116], [1.083969, 1.679674, 30.763941], [1.083969, 1.679674, 38.741766], [3.845969, 1.082326, 23.88399], [3.845969, 1.082326, 31.861815], [3.845969, 1.082326, 39.83964], [3.845969, 1.082326, 0.548937], [1.678031, 4.441674, 22.786116], [1.678031, 4.441674, 30.763941], [1.678031, 4.441674, 38.741766], [4.440031, 3.844326, 23.88399], [4.440031, 3.844326, 31.861815], [4.440031, 3.844326, 39.83964], [4.440031, 3.844326, 0.548937], [0.709903, 0.29932, 25.329509], [0.709903, 0.29932, 33.307334], [0.709903, 0.29932, 41.285159], [2.052097, 3.06132, 25.329509], [2.052097, 3.06132, 33.307334], [2.052097, 3.06132, 41.285159], [1.083969, 1.679674, 27.872902], [1.083969, 1.679674, 35.850727], [1.083969, 1.679674, 43.828552], [3.845969, 1.082326, 26.775029], [3.845969, 1.082326, 34.752854], [3.845969, 1.082326, 42.730679], [1.678031, 4.441674, 27.872902], [1.678031, 4.441674, 35.850727], [1.678031, 4.441674, 43.828552], [4.440031, 3.844326, 26.775029], [4.440031, 3.844326, 34.752854], [4.440031, 3.844326, 42.730679], [4.814097, 5.22468, 21.340597], [4.814097, 5.22468, 29.318422], [4.814097, 5.22468, 37.296247], [4.814097, 5.22468, 45.274072], [3.471903, 2.46268, 29.318422], [3.471903, 2.46268, 37.296247], [3.471903, 2.46268, 45.274072], [0.0, 0.0, 23.335053], [0.0, 0.0, 31.312878], [0.0, 0.0, 39.290703], [2.762, 2.762, 23.335053], [2.762, 2.762, 31.312878], [2.762, 2.762, 39.290703], [2.762, 2.762, -0.0], [0.0, 0.0, 27.323966], [0.0, 0.0, 35.301791], [0.0, 0.0, 43.279616], [2.762, 2.762, 27.323966], [2.762, 2.762, 35.301791], [2.762, 2.762, 43.279616], [2.865009, 5.215634, 25.329509], [2.865009, 5.215634, 33.307334], [2.865009, 5.215634, 41.285159], [5.420991, 2.453634, 25.329509], [5.420991, 2.453634, 33.307334], [5.420991, 2.453634, 41.285159], [2.658991, 0.308366, 21.340597], [2.658991, 0.308366, 29.318422], [2.658991, 0.308366, 37.296247], [2.658991, 0.308366, 45.274072], [0.103009, 3.070366, 29.318422], [0.103009, 3.070366, 37.296247], [0.103009, 3.070366, 45.274072]]}, "structure_after_relaxing_A": {"symbols": ["O", "O", "O", "O", "O", "O", "O", "O", "O", "O", "O", "O", "O", "O", "O", "O", "O", "O", "O", "O", "O", "O", "O", "O", "O", "O", "O", "O", "O", "O", "O", "O", "O", "Ta", "Ta", "Ta", "Ta", "Ta", "Ta", "Ta", "Ta", "Ta", "Ta", "Ta", "Na", "Na", "Na", "Na", "Na", "Na", "Na", "Na", "Na", "Na", "Na", "O", "O", "O", "O", "O", "O", "O", "O", "O", "O", "O", "O", "O", "O", "O", "O", "O", "O", "O", "O", "O", "O", "O", "O", "O", "O", "O", "O", "O", "O", "O", "O", "O", "O", "O", "O", "O", "O", "O", "Sc", "Sc", "Sc", "Sc", "Sc", "Sc", "Sc", "Sc", "Sc", "Sc", "Sc", "Sc", "Sc", "Y", "Y", "Y", "Y", "Y", "Y", "Y", "Y", "Y", "Y", "Y", "Y", "Y"], "cell": [[5.524, 0.0, 0.0], [0.0, 5.524, 0.0], [0.0, 0.0, 47.268528]], "positions": [[1.089913, 1.472404, 46.706901], [1.204579, 1.555827, 7.489258], [1.211958, 1.556487, 15.24509], [3.966579, 1.206173, 8.031176], [3.985711, 1.228984, 15.79945], [1.574864, 4.335602, 46.684973], [1.557421, 4.317827, 7.489258], [1.554892, 4.317587, 15.244855], [4.319421, 3.968173, 8.031176], [4.306482, 3.988361, 15.791871], [0.396439, 0.092194, 1.905266], [0.378922, 0.065236, 9.700271], [0.412032, 0.062801, 17.456506], [2.365423, 2.879846, 1.983759], [2.383078, 2.827236, 9.700271], [2.356112, 2.826378, 17.463247], [1.204453, 1.566974, 4.150476], [1.204579, 1.555827, 11.911285], [1.264966, 1.502701, 19.752238], [3.987263, 1.224783, 3.605863], [3.966579, 1.206173, 11.369366], [3.948479, 1.142084, 19.077776], [1.567837, 4.353436, 4.162751], [1.557421, 4.317827, 11.911285], [1.681783, 4.386267, 19.791845], [4.337754, 3.988062, 3.618772], [4.319421, 3.968173, 11.369366], [4.413959, 3.901216, 19.015573], [5.139727, 5.473312, 5.820255], [5.145078, 5.458764, 13.58038], [3.134814, 2.705171, 5.832765], [3.140922, 2.696764, 13.58038], [3.298924, 2.586715, 21.241556], [-0.077554, -0.05688, 0.033432], [0.0, 0.0, 7.760217], [0.004473, -0.001689, 15.520167], [2.762, 2.762, 7.760217], [2.761458, 2.763786, 15.518877], [0.006028, -0.004908, 3.906089], [0.0, 0.0, 11.640325], [-0.028159, 0.048555, 19.406448], [2.758633, 2.761222, 3.846403], [2.762, 2.762, 11.640325], [2.836872, 2.855291, 19.401605], [2.74875, 5.392099, 2.054204], [2.784828, 5.408183, 9.700271], [2.77223, 5.446699, 17.3941], [5.546184, 2.62738, 2.043501], [5.501172, 2.646183, 9.700271], [5.525726, 2.641519, 17.364393], [2.740527, 0.126326, 5.836599], [2.739172, 0.115817, 13.58038], [0.014858, 2.868709, 5.829344], [0.022828, 2.877817, 13.58038], [0.068053, 2.975455, 21.435853], [1.22106, 1.592228, 22.784395], [1.083969, 1.679674, 30.763941], [1.082333, 1.675818, 38.743643], [3.904856, 1.090928, 23.748679], [3.845969, 1.082326, 31.861815], [3.850884, 1.079601, 39.844804], [3.793961, 0.871317, 0.201647], [1.8458, 4.534353, 22.925678], [1.678031, 4.441674, 30.763941], [1.677545, 4.436535, 38.74125], [4.449364, 3.874902, 23.918361], [4.440031, 3.844326, 31.861815], [4.434483, 3.844268, 39.850988], [4.625834, 3.706303, 0.200751], [0.723504, 0.296971, 25.327582], [0.709903, 0.29932, 33.307334], [0.720003, 0.286255, 41.280332], [2.060732, 3.055579, 25.328555], [2.052097, 3.06132, 33.307334], [2.048538, 3.046278, 41.280433], [1.105723, 1.665029, 27.878355], [1.083969, 1.679674, 35.850727], [1.089688, 1.643961, 43.837435], [3.872318, 1.099263, 26.705667], [3.845969, 1.082326, 34.752854], [3.860368, 1.057093, 42.732114], [1.669468, 4.424382, 27.887592], [1.678031, 4.441674, 35.850727], [1.693381, 4.420628, 43.815969], [4.453035, 3.842225, 26.780541], [4.440031, 3.844326, 34.752854], [4.450881, 3.816038, 42.751768], [4.954972, 5.355278, 21.251883], [4.81152, 5.228407, 29.315078], [4.814097, 5.22468, 37.296247], [4.878532, 5.23417, 45.280677], [3.479198, 2.455376, 29.313866], [3.471903, 2.46268, 37.296247], [3.425536, 2.455022, 45.247943], [0.090051, -0.032443, 23.351379], [0.0, 0.0, 31.312878], [0.000937, -0.005344, 39.28424], [2.742478, 2.778875, 23.362317], [2.762, 2.762, 31.312878], [2.760505, 2.756163, 39.287508], [2.816216, 2.748138, 0.007589], [0.008045, 0.000117, 27.313092], [0.0, 0.0, 35.301791], [0.030112, -0.029398, 43.253409], [2.773186, 2.765302, 27.317036], [2.762, 2.762, 35.301791], [2.750044, 2.733455, 43.269297], [2.897334, 5.223421, 25.248182], [2.865009, 5.215634, 33.307334], [2.875475, 5.198458, 41.285764], [5.42084, 2.455714, 25.316954], [5.420991, 2.453634, 33.307334], [5.415019, 2.437857, 41.281757], [2.696866, 0.3554, 21.484101], [2.651937, 0.305419, 29.316699], [2.658991, 0.308366, 37.296247], [2.663343, 0.279125, 45.288948], [0.110216, 3.071899, 29.304134], [0.103009, 3.070366, 37.296247], [0.07365, 3.015924, 45.287677]]}}, "run_times": ["r²SCAN relaxation of a strained layer in the DFT code, 4 runs (20 atoms): 19 to 98 s each on 16 vCPUs (AMD EPYC, Intel Xeon).", "r²SCAN bands and permittivity of a strained layer in the DFT code, 2 runs (20 atoms): 45 to 51 s each on 16 vCPUs (AMD EPYC).", "r²SCAN, HSE06, dielectric-dependent hybrid and spin–orbit levels of a strained layer in the DFT code, 2 runs (20 atoms): 94 to 133 s each on 16 vCPUs (AMD EPYC).", "r²SCAN relaxation of the superlattice (120 atoms): 277 s on 16 vCPUs (Intel Xeon)."]}